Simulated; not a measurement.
{"material": "amorphous Hf₀.₉Zr₀.₁O₂ on GaN", "family": "amorphous insulators on GaN and silicon carbide", "design": {"channel": "GaN", "host": "Hf", "guest": "Zr", "share": 0.1, "nitrogen": 0}, "what": "one cell of amorphous Hf₀.₉Zr₀.₁O₂", "formula": "Hf30Zr3O66", "method": "Quenched from the melt with the learned potential PET-MAD, which also gave the vibrations, and relaxed with its cell in r²SCAN (our DFT code). The gap with vibrations is from one snapshot, so its difference from the gap at rest is noisy. A gap is at Γ. It passes over one filled level for every 20 anions, and up to as many empty ones that are spread over fewer than ten atoms. The optical permittivity is from r²SCAN in VASP.", "check_against_measurements": {"summary": "Barriers for holes were compared with 18 photoemission values from three groups, mostly of simple oxides on GaN. A change of insulator within one group's values was 0.63 eV off, against 1.03 eV for predicting no change, but among the metal oxides alone it was hardly better than predicting no change. Barriers for electrons failed the same check (1.6 eV off, no better than no change), and oxynitrides, the interface's own dipole and the other properties are unchecked.", "properties": {"barrier for holes": {"bar": "missed, with an error in a change of 0.63 eV, where 0.5 was allowed and predicting no change gives 1.03", "least_change_taken_as_resolved": "0.65 eV"}}, "failed": {"barrier for electrons": "an error in a change of 1.63 eV, against a bar of 0.50 and 1.60 for predicting no change"}}, "known_limit": "Against 12 measured cases on GaN and SiC, ten of this method's conduction edges were within about 0.8 eV, as often high as low. MgO's was about 3 eV too low, and that of an oxide of Al and Ti 1.5 eV too high. So a change in the barrier for electrons between insulators was no better than predicting none.", "caveats": ["By our own rule, a cell is partly crystallised if its cations' strongest Bragg peak is over half a perfect crystal's. Glassy ones have 0.15 to 0.4 of it, and some lie between.", "The hybrid's gaps of these glasses can miss those of real films by about 2 eV either way. Silica's is 9.9 eV against a measured 8.9 (Afanas'ev and Stesmans, 2000), and MgO's barriers on GaN are 2.3 eV for holes and 0.1 for electrons, against a measured 1.2 and 2.8 (Supardan and colleagues, 2019)."], "quench_ps": 13.8, "partly_crystallised": false, "density_g_cm3": 8.628, "optical_permittivity_zz": 4.09, "gap_ev": {"r2scan": 4.395, "hse06": 5.478, "dielectric_dependent_pbe0": 6.193, "dielectric_dependent_pbe0_with_vibrations": 5.878}, "cations": {"Hf": {"anions_around": 6.533, "median_bond_angstrom": 2.118}, "Zr": {"anions_around": 5.667, "median_bond_angstrom": 2.062}}, "largest_force_left_ev_angstrom": 0.048, "structure_from_learned_potential": {"lattice_angstrom": [[10.892, 0.0, 0.0], [0.0, 10.892, 0.0], [0.0, 0.0, 10.892]], "sites_fractional": [["Hf", 0.4584, 0.4424, 0.1987], ["Hf", 0.4303, 0.786, 0.1984], ["Hf", 0.6202, 0.0428, 0.767], ["Hf", 0.6403, 0.9312, 0.0473], ["Hf", 0.4189, 0.4347, 0.543], ["O", 0.7277, 0.0536, 0.3569], ["O", 0.1604, 0.5353, 0.2253], ["Hf", 0.9494, 0.5551, 0.2594], ["O", 0.762, 0.2939, 0.3651], ["O", 0.0623, 0.087, 0.3629], ["O", 0.1965, 0.1066, 0.8003], ["O", 0.0299, 0.9088, 0.2143], ["O", 0.3607, 0.4658, 0.3623], ["Hf", 0.5969, 0.7736, 0.5117], ["O", 0.6132, 0.6839, 0.841], ["O", 0.7374, 0.6747, 0.6314], ["O", 0.4837, 0.741, 0.3636], ["O", 0.3439, 0.6244, 0.8992], ["Zr", 0.141, 0.3776, 0.1276], ["O", 0.3755, 0.6108, 0.1534], ["O", 0.3157, 0.2715, 0.5708], ["O", 0.2093, 0.231, 0.2324], ["Hf", 0.9323, 0.2324, 0.3639], ["O", 0.3255, 0.8248, 0.0214], ["Hf", 0.2063, 0.9408, 0.9224], ["O", 0.5615, 0.5617, 0.5282], ["Hf", 0.7823, 0.7997, 0.7773], ["Hf", 0.2044, 0.6638, 0.0667], ["O", 0.5186, 0.2632, 0.15], ["O", 0.0261, 0.9991, 0.9959], ["O", 0.7456, 0.4082, 0.6205], ["O", 0.4443, 0.0582, 0.6973], ["O", 0.4148, 0.1583, 0.3587], ["O", 0.6678, 0.897, 0.6691], ["O", 0.8373, 0.5621, 0.4099], ["Hf", 0.3506, 0.4431, 0.9115], ["Hf", 0.8516, 0.9298, 0.3218], ["O", 0.2528, 0.7855, 0.4888], ["O", 0.4479, 0.2635, 0.8866], ["O", 0.6845, 0.2096, 0.8247], ["Hf", 0.8217, 0.2485, 0.6782], ["O", 0.9273, 0.8169, 0.6826], ["O", 0.6713, 0.1382, 0.6092], ["O", 0.7974, 0.8875, 0.1475], ["Hf", 0.4403, 0.7693, 0.847], ["Hf", 0.9523, 0.8234, 0.0472], ["Hf", 0.5902, 0.1289, 0.4465], ["O", 0.2562, 0.0106, 0.2672], ["Hf", 0.2462, 0.6174, 0.3804], ["O", 0.1077, 0.7837, 0.9478], ["O", 0.7557, 0.8039, 0.4183], ["Hf", 0.1001, 0.0783, 0.162], ["O", 0.4632, 0.7614, 0.6562], ["O", 0.0217, 0.6838, 0.1385], ["O", 0.5254, 0.9321, 0.8975], ["O", 0.9146, 0.1604, 0.8269], ["O", 0.7067, 0.464, 0.878], ["Hf", 0.9099, 0.7026, 0.5364], ["Hf", 0.2299, 0.1811, 0.4197], ["O", 0.3217, 0.3636, 0.0789], ["O", 0.533, 0.4717, 0.0205], ["O", 0.4645, 0.4506, 0.7295], ["O", 0.7985, 0.3066, 0.0339], ["O", 0.2314, 0.0224, 0.5169], ["O", 0.9796, 0.3774, 0.2384], ["Hf", 0.1532, 0.9001, 0.3769], ["Zr", 0.6404, 0.5288, 0.7185], ["Hf", 0.0882, 0.4566, 0.5804], ["O", 0.4954, 0.9693, 0.1671], ["O", 0.6705, 0.1115, 0.0458], ["O", 0.5489, 0.3185, 0.4777], ["O", 0.0924, 0.3175, 0.4498], ["O", 0.51, 0.9511, 0.4899], ["O", 0.2954, 0.8751, 0.7742], ["O", 0.2559, 0.5315, 0.5615], ["O", 0.0546, 0.2421, 0.0222], ["O", 0.6089, 0.4977, 0.2714], ["O", 0.2615, 0.0725, 0.0438], ["Hf", 0.6891, 0.4459, 0.4245], ["Hf", 0.3563, 0.9068, 0.5957], ["Hf", 0.3917, 0.1258, 0.1756], ["Zr", 0.3476, 0.2061, 0.7454], ["O", 0.9802, 0.5777, 0.6463], ["O", 0.2383, 0.7659, 0.256], ["O", 0.0011, 0.3391, 0.7016], ["O", 0.0658, 0.5983, 0.426], ["O", 0.5802, 0.7483, 0.0834], ["O", 0.2306, 0.3519, 0.7997], ["Hf", 0.6243, 0.2994, 0.9822], ["Hf", 0.6905, 0.5998, 0.015], ["O", 0.8089, 0.5683, 0.1439], ["Hf", 0.8534, 0.1423, 0.0095], ["O", 0.9848, 0.8465, 0.435], ["Hf", 0.0773, 0.2425, 0.8382], ["O", 0.9154, 0.1275, 0.1911], ["O", 0.7639, 0.9576, 0.8919], ["O", 0.8276, 0.7231, 0.9475], ["O", 0.9009, 0.1799, 0.5359], ["O", 0.1643, 0.5003, 0.9848]]}, "structure_after_r2scan": {"lattice_angstrom": [[10.897, -0.238, -0.094], [-0.238, 11.037, -0.01], [-0.094, -0.01, 10.703]], "sites_fractional": [["Hf", 0.4552, 0.4417, 0.2008], ["Hf", 0.4276, 0.7825, 0.1971], ["Hf", 0.62, 0.0427, 0.7572], ["Hf", 0.6384, 0.9331, 0.0482], ["Hf", 0.4185, 0.4351, 0.5448], ["O", 0.7615, 0.0715, 0.3625], ["O", 0.1582, 0.536, 0.2235], ["Hf", 0.9558, 0.5527, 0.2618], ["O", 0.748, 0.2992, 0.3641], ["O", 0.0512, 0.0838, 0.3651], ["O", 0.1959, 0.1025, 0.7989], ["O", 0.0276, 0.9076, 0.2141], ["O", 0.3573, 0.4621, 0.3616], ["Hf", 0.5872, 0.7753, 0.5081], ["O", 0.6107, 0.6846, 0.841], ["O", 0.7464, 0.6785, 0.6351], ["O", 0.4526, 0.7184, 0.3704], ["O", 0.3384, 0.6191, 0.8971], ["Zr", 0.1389, 0.3747, 0.1311], ["O", 0.3698, 0.6081, 0.1545], ["O", 0.3239, 0.2675, 0.5694], ["O", 0.2095, 0.2307, 0.2332], ["Hf", 0.9215, 0.2233, 0.3596], ["O", 0.327, 0.8185, 0.0208], ["Hf", 0.2063, 0.9358, 0.9197], ["O", 0.5655, 0.5639, 0.5302], ["Hf", 0.7812, 0.8083, 0.7782], ["Hf", 0.1995, 0.6572, 0.0608], ["O", 0.5187, 0.2663, 0.1571], ["O", 0.0298, 0.9918, 0.9898], ["O", 0.7473, 0.4178, 0.622], ["O", 0.4431, 0.0548, 0.6975], ["O", 0.4254, 0.1525, 0.3634], ["O", 0.673, 0.9017, 0.6611], ["O", 0.8428, 0.5717, 0.4129], ["Hf", 0.3531, 0.4418, 0.9099], ["Hf", 0.8515, 0.927, 0.3233], ["O", 0.2413, 0.7825, 0.4908], ["O", 0.4519, 0.2626, 0.8883], ["O", 0.6879, 0.207, 0.8275], ["Hf", 0.8218, 0.2626, 0.6831], ["O", 0.9338, 0.8214, 0.6947], ["O", 0.6632, 0.1497, 0.6016], ["O", 0.7981, 0.8919, 0.1429], ["Hf", 0.4371, 0.7654, 0.8464], ["Hf", 0.9552, 0.8214, 0.0501], ["Hf", 0.6132, 0.1667, 0.4265], ["O", 0.2497, 0.0186, 0.2734], ["Hf", 0.2591, 0.6214, 0.3771], ["O", 0.1054, 0.7794, 0.9468], ["O", 0.7319, 0.8126, 0.3998], ["Hf", 0.0987, 0.0781, 0.1572], ["O", 0.4588, 0.7595, 0.6573], ["O", 0.0213, 0.6812, 0.1388], ["O", 0.5285, 0.9279, 0.8924], ["O", 0.9152, 0.1582, 0.8186], ["O", 0.706, 0.4677, 0.8853], ["Hf", 0.9226, 0.6969, 0.5543], ["Hf", 0.2265, 0.1767, 0.4207], ["O", 0.3192, 0.3648, 0.0784], ["O", 0.5306, 0.4723, 0.0221], ["O", 0.4684, 0.4515, 0.7329], ["O", 0.8031, 0.3033, 0.0296], ["O", 0.228, 0.0175, 0.518], ["O", 0.9759, 0.3745, 0.2443], ["Hf", 0.1491, 0.8956, 0.3762], ["Zr", 0.6436, 0.5335, 0.723], ["Hf", 0.0961, 0.4583, 0.5794], ["O", 0.4948, 0.9657, 0.1724], ["O", 0.6629, 0.1131, 0.0502], ["O", 0.5491, 0.3333, 0.4698], ["O", 0.0977, 0.3097, 0.4555], ["O", 0.4991, 0.9307, 0.4837], ["O", 0.2948, 0.8696, 0.7749], ["O", 0.2652, 0.5327, 0.5645], ["O", 0.0615, 0.236, 0.0178], ["O", 0.608, 0.5118, 0.269], ["O", 0.2655, 0.0652, 0.0448], ["Hf", 0.6897, 0.4614, 0.4235], ["Hf", 0.3534, 0.9028, 0.5931], ["Hf", 0.3961, 0.1182, 0.1806], ["Zr", 0.3506, 0.1992, 0.7451], ["O", 0.0018, 0.582, 0.6591], ["O", 0.2362, 0.7685, 0.2518], ["O", 0.0012, 0.348, 0.7089], ["O", 0.0734, 0.5872, 0.4295], ["O", 0.5781, 0.7501, 0.0873], ["O", 0.237, 0.345, 0.7929], ["Hf", 0.6255, 0.2999, 0.9863], ["Hf", 0.6871, 0.6037, 0.0225], ["O", 0.8101, 0.5639, 0.1453], ["Hf", 0.8471, 0.1403, 0.9989], ["O", 0.9797, 0.8351, 0.4341], ["Hf", 0.0809, 0.2381, 0.8333], ["O", 0.919, 0.1268, 0.1781], ["O", 0.7618, 0.9665, 0.8926], ["O", 0.8216, 0.728, 0.9494], ["O", 0.8945, 0.1977, 0.5388], ["O", 0.1585, 0.4912, 0.9825]]}, "run_times": ["r²SCAN and HSE06 on the channel's crystal in our DFT code (4 atoms): 11 s on 16 vCPUs (Intel Xeon).", "melt, quench and vibrations of the glass with PET-MAD, 6 runs (99 atoms): 1,699 to 2,197 s each on 4 vCPUs (AMD EPYC).", "r²SCAN relaxation of the glass in our DFT code, 6 runs (99 atoms): 256 to 1,039 s each on 16 vCPUs (AMD EPYC, Intel Xeon).", "levels of the glass in our DFT code, once with HSE06 and twice with dielectric-dependent PBE0, 6 runs (99 atoms): 452 to 1,726 s each on 16 vCPUs (AMD EPYC, Intel Xeon).", "melt and quench of the insulator on the channel with PET-MAD, 10 runs (282 atoms): 1,193 to 2,092 s each on 16 vCPUs (AMD EPYC).", "r²SCAN relaxation of the stack in our DFT code, 10 runs (372 atoms): 417 to 1,278 s each on 16 vCPUs (AMD EPYC, Intel Xeon)."]}